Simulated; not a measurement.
{"formula": "V3Ni", "space_group": "Pm-3n", "property": "optical response and colour of a metal", "method": {"name": "r²SCAN", "program": "dft", "known_error": "In our tests on 21 metals, its reflectance near 633 nm missed the measured one by 4 percentage points in the median, but by 19 to 28 in copper, TiN and AuAl₂, and in an earlier test by 38 in VN."}, "notes": ["The spectrum is that of independent particles, without local fields or spin–orbit coupling. The free electrons' damping isn't calculated, but taken as 0.1 eV. The transitions between bands are smeared by 0.1 eV, and their lifetimes, which would smooth peaks and dips, are left out.", "A reflectance is a flat surface's at normal incidence, and the colour is that of its mirror reflection in daylight. They and ε are means over polarisations. The film is free-standing and has that mean ε, and the sunlight is AM1.5G. The sphere is far smaller than the wavelength, and a value for a range is a mean over photon energy.", "These are the figures of the magnetic order that is given, and can change much with that order. The plasma energy and colour can be far off if the moments are false. Its magnetic order, with its orbitals, has less symmetry than the structure, and so adds to any difference between polarisations. Domains, or warmth, would average that part out.", "The lowest plasmon is taken as the first energy at which ε₁ rises through zero with an ε₂ under 2, or under 5 if that zero is sharp. The strongest peak of energy loss can lie far higher. Over 8 eV ε₁ often grazes zero, so the plasmon can be many eV wide, and another zero could have counted. Its energy hasn't been tested against measurement."], "caution": "The crystal's structure or ground state is in some doubt; see the notes after the results.", "values": {"unscreened_plasma_energy_of_free_electrons_eV": 2.52, "least_unscreened_plasma_energy_over_polarisations_eV": 2.41, "lowest_plasmon_eV": 10.74, "interband_onset_eV": null, "reflectance_percent": {"450 nm": 60, "550 nm": 70, "633 nm": 71, "650 nm": 71}, "permittivity_at_633_nm": {"ε1": -14, "ε2": 41}, "interband_ε2": {"0.5 eV": 127, "0.75 eV": 82, "1 eV": 64, "1.25 eV": 57, "1.5 eV": 54, "2 eV": 38, "3 eV": 18, "5 eV": 9.0}, "plasmonic_quality_−ε1/ε2_at_633_nm": 0.35, "colour_CIELAB": {"L*": 87, "a*": -2, "b*": 8, "C*": 8}, "sunlight_absorbed_by_an_opaque_piece_percent": 32, "daylight_through_a_10_nm_film_percent": 13, "absorption_of_a_small_sphere_in_water_um2_per_um3": {"400 to 700 nm": 11, "700 to 1350 nm": 2.6}, "mean_interband_ε2_from_800_to_2500_nm": 71}, "structure": {"cell": {"a": 4.641}, "sites": [["V", "6c", 0.25, 0, 0.5], ["Ni", "2a", 0, 0, 0]], "relaxed_in": "r²SCAN", "starting_structure": "a calculated one from the Materials Project"}, "ground_state": {"method": "r²SCAN", "program": "dft", "energy_above_hull_meV_per_atom": 0, "magnetic_order": "antiferromagnetic"}, "notes_on_the_results": {"notes": ["The free electrons' plasma energy is 2.52 eV (2.6 at 45° from c, 2.6 along a and 2.4 at 45° from b). The mean ε₁ first rises through zero at 0.10 eV, but with an ε₂ of 514 that is too damped to count as a plasmon. The lowest zero that is sharp, or has little loss, is the plasmon at 10.74 eV.", "Up to 8 eV, the mean ε₂ of the transitions between bands has a local peak of 4.4 at 7.4 eV. It is already over 1 at 0.3 eV, the lowest energy that is looked at, so no onset is given. A clear window, in which it stays under 1 just above the plasmon, is looked for only where the plasmon lies under 5 eV.", "The absorption of a small sphere of it in water has no strong, clear peak between 0.5 and 5 eV, but rises to 50 μm² per μm³ by 5 eV. The sphere's plasmon needs ε₁ near −3.5 and a small ε₂.", "From 0.43 eV to 0.82 eV, ε₁ is negative for one polarisation and positive for another. But to count as hyperbolic it has to be larger in size than ε₂ in both, and no such range is 0.05 eV wide. Within that stretch it comes nearest at 0.48 eV, where ε is −5.4 + 139i along a and 7.1 + 137i at 45° from c.", "The remaining notes are on the crystal's structure and ground state.", "DFT often gives a metal weak moments that the real one lacks, so this one's may not be real."]}, "run_times": {"this_property": ["r²SCAN single point with independent-particle optics (8 atoms, 864 k-points, 73 empty bands, spin-polarised): 27 min on 16 vCPUs (Intel Xeon)."]}}